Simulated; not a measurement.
{"series": "Knocking Cu, kicked with one shared ligand, off bare Cu(111), along the normal, after a modification (9 in the cell, or 13.7 per nm²)", "what_changes": "the modifier, and with it the site", "about": "These values are gathered from the members' own records, and the series may have further members that aren't given here. A pair of members is compared in the methods that have both. The methods disagree on it if two put it in opposite orders, each by more than any stated margin, and it's otherwise too close to tell if one is within that margin. Signs are counted likewise. A percentage is null where the mean size is within the margin. Agreement between methods doesn't show that they're right.", "quantities": [{"quantity": "the least kick that takes it off, in eV", "methods_and_checks": ["Molecular dynamics in r²SCAN in VASP, on few k-points, with each threshold found to within 3%. Where surfaces are compared, each has one site, chosen for its few bonds to the host, and beside a foreign atom if any is. It needn't be the easiest site. A group's atoms all get the same velocity, and the threshold for a recoil of just one of them could be quite different. A sample was searched again in other functionals. Three thresholds in r²SCAN were checked against electron-beam damage. A threshold's largest part is the energy to free an atom, which was checked by 24 elements' cohesive energies, without zero-point or spin–orbit terms. In r²SCAN those are a mean of 0.36 eV (6%) off, and the differences between elements 0.51 eV (25%), of which 94% have the right sign. The three thresholds meet the marks that were set beforehand, but those differences miss theirs, of 20%, so a comparison between elemental solids is rough."], "members": [{"member": "added Br: CuBr from atom 51, with 4 bonds to Br and Cu", "note": "A kick of 5.543 eV lifted a chain or cluster that spans the cell. Every cell is kicked alike, so a lone recoil wouldn't do that, and this cell is too small to give its threshold. Its own record lists doubts."}, {"member": "added Cl: CuCl from atom 59, with 4 bonds to Cl and Cu", "note": "It probably has to squeeze past another atom. Its own record lists doubts.", "r²SCAN": 7.96}, {"member": "added H: CuH from atom 52, with 13 bonds to Cu and H", "note": "Cu leaves.", "r²SCAN": 5.53}, {"member": "added O: CuO from atom 57, with 7 bonds to Cu and O", "note": "Cu leaves. Its own record lists doubts.", "r²SCAN": 11.0}]}, {"quantity": "the frozen removal energy, in eV", "methods_and_checks": ["In VASP, on few k-points. The energy to take the kicked atoms far away with every atom frozen, theirs and the slab's, as single points on the r²SCAN structure. The slab and the free atoms are each neutral, and each the lowest that a few starting spins led to. The other methods start from r²SCAN's electronic states, and only rVV10 has long-range dispersion. Nothing relaxes, so it's more than a desorption energy. It can't be measured."], "members": [{"member": "added Br: CuBr from atom 51, with 4 bonds to Br and Cu", "note": "Its own record lists doubts.", "r²SCAN": 3.75, "r²SCAN+rVV10": 4.14, "PBEsol": 3.9, "RPBE": 2.47}, {"member": "added Cl: CuCl from atom 59, with 4 bonds to Cl and Cu", "note": "Its own record lists doubts.", "r²SCAN": 3.97, "r²SCAN+rVV10": 4.28, "PBEsol": 4.01, "RPBE": 2.6}, {"member": "added H: CuH from atom 52, with 13 bonds to Cu and H", "r²SCAN": 5.22, "r²SCAN+rVV10": 5.52, "PBEsol": 5.45, "RPBE": 3.78}, {"member": "added O: CuO from atom 57, with 7 bonds to Cu and O", "note": "Its own record lists doubts.", "r²SCAN": 7.44, "r²SCAN+rVV10": 7.78, "PBEsol": 7.64, "RPBE": 5.9}], "agreement": {"margin": 0.1, "all methods": {"on_each_member's_sign": {"agree": 4, "disagree": 0}, "on_each_pair's_order": {"agree": 6, "disagree": 0}}, "r²SCAN+rVV10 against r²SCAN": {"on_each_member's_sign": {"agree": 4, "disagree": 0}, "on_each_pair's_order": {"agree": 6, "disagree": 0}, "mean_difference": 0.335, "mean_absolute_difference_as_percent_of_the_mean_size": 6.6, "mean_absolute_difference_in_changes_between_members_as_percent_of_their_mean_size": 2.4}, "PBEsol against r²SCAN": {"on_each_member's_sign": {"agree": 4, "disagree": 0}, "on_each_pair's_order": {"agree": 6, "disagree": 0}, "mean_difference": 0.155, "mean_absolute_difference_as_percent_of_the_mean_size": 3.0, "mean_absolute_difference_in_changes_between_members_as_percent_of_their_mean_size": 5.0}, "RPBE against r²SCAN": {"on_each_member's_sign": {"agree": 4, "disagree": 0}, "on_each_pair's_order": {"agree": 6, "disagree": 0}, "mean_difference": -1.41, "mean_absolute_difference_as_percent_of_the_mean_size": 27.6, "mean_absolute_difference_in_changes_between_members_as_percent_of_their_mean_size": 6.9}}}]}